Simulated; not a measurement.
{"material": "amorphous Si₈₅Al₁₅ oxide", "nominal_atomic_percent": {"Al": 5.13, "O": 65.81, "Si": 29.06}, "how_its_cells_were_made": "The learned potential PET-MAD-S 1.6 cooled 6 melts of about 100 atoms (starting temperature 4300 to 4500 K) at 94 to 99 K/ps, with its pressure corrected to DFT's, to 45% of their starting temperature, and then to 300 K in a few ps. VASP, in r²SCAN+rVV10 without spin, then relaxed each glass's atoms and volume at 0 K. Springs kept the hot anions from pairing. So fast a quench leaves more disorder than a real glass has, and the composition may really crystallise or unmix.", "cell": "Number 5 of 6. One cell's values scatter about the glass's.", "atoms_in_the_cell": {"Al": 6, "O": 67, "Si": 29}, "structure": {"method": "A learned potential's quench, last relaxed in r²SCAN+rVV10 by our DFT code.", "cubic_cell_side_angstrom": 11.239, "positions_angstrom": {"Al": [[2.63, 3.65, 9.56], [3.2, 7.27, 6.85], [1.52, 9.6, 8.76], [4.59, 6.26, 1.76], [6.95, 2.81, 2.04], [7.02, 9.88, 4.8]], "O": [[2.76, 10.77, 4.6], [1.77, 5.89, 6.6], [4.57, 0.13, 2.68], [3.12, 3.09, 2.82], [7.86, 7.29, 1.95], [6.87, 10.16, 8.96], [8.43, 0.35, 10.5], [2.63, 3.65, 5.35], [4.2, 6.47, 7.94], [6.86, 0.4, 1.42], [3.73, 7.85, 5.34], [2.48, 5.9, 4.13], [4.82, 10.96, 0.07], [5.59, 7.05, 0.63], [2.32, 9.89, 2.23], [4.2, 1.62, 4.79], [1.57, 8.41, 4.13], [6.01, 9.29, 1.96], [0.16, 1.46, 10.2], [7.67, 8.31, 4.79], [8.71, 2.23, 5.82], [2.29, 0.41, 0.14], [8.51, 3.46, 8.08], [1.83, 5.23, 9.17], [7.47, 8.82, 11.1], [1.91, 7.89, 7.94], [5.76, 2.62, 0.78], [7.23, 2.01, 3.57], [0.0, 9.87, 0.91], [6.2, 1.5, 9.59], [8.82, 8.31, 8.82], [6.46, 5.14, 7.98], [7.28, 5.62, 4.88], [0.79, 11.07, 8.16], [3.07, 10.27, 9.22], [5.41, 10.42, 4.97], [9.28, 11.04, 1.82], [6.24, 7.35, 6.62], [10.01, 7.55, 0.46], [8.8, 6.74, 6.69], [8.66, 5.76, 9.22], [10.64, 2.0, 7.68], [5.24, 6.28, 3.35], [6.89, 4.45, 2.51], [1.15, 4.72, 2.07], [9.84, 1.56, 3.63], [2.04, 3.06, 0.22], [8.19, 11.09, 4.76], [0.22, 10.63, 3.5], [4.32, 3.39, 9.84], [10.05, 3.82, 2.47], [1.26, 7.64, 0.98], [6.97, 3.91, 10.19], [3.4, 7.6, 2.45], [0.49, 8.74, 9.88], [10.27, 6.28, 2.81], [8.24, 0.86, 7.96], [0.26, 4.73, 4.58], [10.89, 6.58, 8.21], [3.56, 5.06, 1.09], [8.69, 2.15, 1.25], [0.2, 1.7, 1.52], [9.83, 8.74, 2.84], [5.13, 4.0, 4.48], [6.29, 7.57, 9.17], [3.28, 9.0, 0.1], [1.88, 2.39, 8.61]], "Si": [[5.72, 2.86, 10.43], [0.61, 1.38, 8.59], [0.09, 8.43, 0.13], [8.32, 0.57, 0.83], [3.35, 10.54, 10.75], [7.65, 4.54, 8.88], [6.72, 8.06, 1.09], [5.78, 6.61, 7.97], [7.53, 7.0, 5.69], [7.37, 0.45, 9.24], [10.08, 2.26, 2.22], [9.06, 2.13, 7.38], [9.46, 7.41, 2.0], [1.22, 6.33, 8.19], [3.8, 3.1, 4.33], [1.17, 1.58, 0.2], [4.28, 0.09, 4.29], [11.08, 4.92, 3.0], [2.51, 3.99, 1.6], [1.73, 4.97, 5.21], [8.42, 1.41, 4.46], [7.37, 8.71, 9.49], [2.89, 7.45, 4.05], [2.52, 8.54, 1.4], [10.48, 10.1, 2.32], [1.68, 9.99, 3.71], [5.51, 10.78, 1.52], [6.19, 5.07, 3.81], [9.29, 6.86, 8.23]]}}, "density": {"method": "The volume that VASP's r²SCAN+rVV10 gave after the learned potential's quench.", "known_error": "It was 4% from the measured density (root mean square) in 45 oxide glasses and dense films.", "g_per_cm3": 2.4}, "thermal_conductivity": {"method": "Calculated by the harmonic theory of Allen and Feldman, in r²SCAN+rVV10 without spin, by our plane-wave PAW DFT code. That relaxed the cell's atoms again at its volume, to 0.003 eV/Å, and found its force constants by perturbation theory, at 500 eV and Γ. They were interpolated to 4×4×4 wavevectors, with the long-ranged forces of the Born charges. A mode's diffusivity sums its couplings to the others by the heat flux, and we gave that sum's delta function a Gaussian's standard deviation of 1.5 meV, which is four spacings of the lower half of the modes. The modes have Bose–Einstein statistics, and the structure is frozen at every temperature. Anharmonicity, the long free paths of sound waves, any electrons' heat and a film's interfaces are left out.", "known_error": "It usually reads low, and it failed its check on films. For about 55 bulk oxide glasses at room temperature, it gave a median 0.8 of the measured value, and 0.65 to 1.1 for eight in ten. About a quarter of those were measured as diffusivities, which we multiplied by our own heat capacities. For 19 oxide and nitride films the median was 0.8 too, but that range was 0.5 to 1.6, and it predicted the changes between one laboratory's films no better than assuming none. In–Zn and In–Ga–Zn oxides read 0.45 to 0.75, and no oxide of Hf or Zr could be checked. Other temperatures are nearly unchecked, and the cold values can be much lower still, as Si₃N₄'s was at 100 K.", "at_300_k_w_per_m_k": 0.936, "along_x_y_and_z_at_300_k_w_per_m_k": [1.01, 1.03, 0.769], "by_temperature_w_per_m_k": {"100 K": 0.442, "150 K": 0.633, "200 K": 0.767, "250 K": 0.863, "300 K": 0.936, "400 K": 1.03, "500 K": 1.1, "600 K": 1.14}}, "dielectric_response": {"method": "Perturbation theory in r²SCAN+rVV10 by our DFT code, on a shifted 2×2×2 mesh, with the ions' part from the harmonic modes at Γ. One soft mode can dominate that part in a cell.", "known_error": "These weren't themselves checked against measurements. In 356 oxide cells both constants were a median 2% above those of a method in VASP, whose static constant erred by about 25% against measured oxides. That one was 1.6 to 1.8 times too high for five of nine films with much La or Zr, and only 0.4 to 0.6 of the four highest measured constants, those of Nb₂O₅, SrTa₂O₆, LaLuO₃ and a bismuth borate.", "electronic_dielectric_constant": 2.27, "static_dielectric_constant": 4.5, "mean_born_charges_e": {"Al": 2.68, "O": -1.62, "Si": 3.18}}, "run_times": ["r²SCAN+rVV10 relaxation, perturbation theory with a field and Allen–Feldman sums in our DFT code (102 atoms): 466 s on 16 vCPUs (AMD EPYC)."]}